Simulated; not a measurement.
{"formula": "Y2ScPdO", "space_group": "P4/mmm", "property": "electric field gradients and quadrupole couplings", "method": {"name": "r²SCAN", "program": "dft", "known_error": "In our tests on 74 crystals, 83 quadrupole couplings of various elements lay typically 10% from the measured ones, and within 25% four times in five, though small ones can be far off."}, "notes": ["The gradients are for atoms at rest. Vzz is the tensor's principal value of largest size. A coupling is the size of eQVzz/h, for the isotope's tabulated quadrupole moment Q (Stone, IAEA, INDC(NDS)-0833, 2021)."], "caution": "Some of these results are doubtful; see the notes after them.", "values": {"sites": {"Y": {"Vzz_1e21_V_per_m2": -0.39, "asymmetry": 0.69}, "Sc": {"Vzz_1e21_V_per_m2": -6.12, "asymmetry": 0.0, "Vzz_axis": "along c (towards a neighbouring O)", "isotope": "45Sc", "quadrupole_coupling_size_MHz": 32.6, "highest_NQR_line_MHz": 6.98}, "Pd": {"Vzz_1e21_V_per_m2": null}, "O": {"Vzz_1e21_V_per_m2": -1.97, "asymmetry": 0.0, "isotope": "17O", "quadrupole_coupling_size_MHz": 1.22, "highest_NQR_line_MHz": 0.365}}}, "structure": {"cell": {"a": 4.8, "c": 4.176}, "sites": [["Y", "2e", 0, 0.5, 0.5], ["Sc", "1a", 0, 0, 0], ["Pd", "1c", 0.5, 0.5, 0], ["O", "1b", 0, 0, 0.5]], "relaxed_in": "r²SCAN", "starting_structure": "a calculated one from the Alexandria database"}, "ground_state": {"method": "r²SCAN", "program": "dft", "energy_above_hull_meV_per_atom": 119, "magnetic_order": "none"}, "notes_on_the_results": {"notes": ["In 10²¹ V/m², Vzz comes out as +10.5 (asymmetry 0.00) at Pd. That isn't given as a value, since it's what is left of large parts that cancel, on which our codes have disagreed.", "At Y and O, a coarser mesh of k-points may change the gradient by up to a quarter, or by 0.04 × 10²¹ V/m² where it is small."]}, "run_times": {"this_property": ["r²SCAN single point with electric field gradients, 2 runs (5 atoms): 8 s (1,936 k-points) and 15 s (4,056 k-points) on 4 vCPUs (AMD EPYC)."]}}